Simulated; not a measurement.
{"formula": "YIrF7", "space_group": "P2_1/c", "property": "Mössbauer parameters", "of": {"nucleus": "193Ir"}, "method": {"name": "r²SCAN", "program": "dft", "known_error": "These runs use the DFT code's usual PAW data, as the ground state did."}, "notes": ["The hyperfine field rests on the calculated magnetic order, leaves out its orbital and dipolar parts, which can be as large, and isn't given as a value. It has hardly been tested at this nucleus, and may be several times off.", "Spin–orbit coupling is left out, which can move the gradients at and beside Ir. In our tests it moved some heavy elements' by next to nothing, and Bi's in Bi₂Se₃ by over half.", "The gradients are those of the magnetic state, whose order, uneven filling of the orbitals or slight distortion can give a site a gradient or an asymmetry that the structure's symmetry forbids.", "The gradient at Ir depends on how its open d shell is filled, which spin–orbit coupling, left out here, can change. In our tests on four salts of Fe with nearly degenerate d orbitals, the splittings were mostly 1.6 to 3 times too large.", "The remaining notes are on the crystal's structure and ground state.", "The magnetic orders were compared without spin–orbit coupling, which is strong on Ir, and can change which is lowest.", "r²SCAN can choose the wrong magnetic order, or give one to a crystal that really has none."], "caution": "The crystal's structure or ground state is in some doubt; see the notes after the results.", "structure": {"cell": {"a": 8.79, "b": 5.517, "c": 11.79, "beta": 117.02}, "sites": [["Y", "4e", 0.1874, 0.2351, 0.2656], ["Ir", "4e", 0.2722, 0.7437, 0.0437], ["F", "4e", 0.028, 0.7437, 0.9503], ["F", "4e", 0.0296, 0.5885, 0.7302], ["F", "4e", 0.2527, 0.5538, 0.1736], ["F", "4e", 0.2728, 0.0377, 0.1389], ["F", "4e", 0.2795, 0.0578, 0.4551], ["F", "4e", 0.293, 0.5633, 0.416], ["F", "4e", 0.4835, 0.2377, 0.3586]], "relaxed_in": "r²SCAN", "starting_structure": "a guess, made by putting other elements into another crystal's structure, and relaxing or resizing it with learned potentials"}, "values": {"sites": {"Ir": {"isomer_shift_mm_per_s": -1.83, "quadrupole_splitting_mm_per_s": -6.49, "Vzz_1e21_V_per_m2": -42.0, "asymmetry": 0.07, "Vzz_axis": "towards a neighbouring F", "contact_hyperfine_field_T": null}}}, "ground_state": {"method": "r²SCAN", "program": "dft", "energy_above_hull_meV_per_atom": 0, "magnetic_order": "antiferromagnetic", "kind_of_order_is_decided_in_this_method": false}, "notes_on_the_results": {"notes": ["The parameters are for atoms at rest. Velocities are for the γ ray of 73 keV. The splitting has the sign of eQVzz, for the ground level's tabulated quadrupole moment Q of +751 mb (Stone, IAEA, INDC(NDS)-0833, 2021).", "At Ir the calculation gives a contact hyperfine field of size 47.9 T.", "By Löwdin's projections in the DFT code, Ir's d orbitals hold 6.68 electrons, and dxy + dx²−y² − (dxz + dyz)/2 − dz² is −0.66, with z along the axis of Vzz. These counts move charge from anions to cations, so they compare only between sites with like neighbours, and to about 0.03 electron. A positive imbalance makes Vzz more positive, but uneven p orbitals, which aren't counted, often outweigh it.", "The isomer shift is against Ir metal, from the density at the nucleus by a straight line that is fitted to the measured shifts of 7 sites. So few sites make the known error itself unsure, and five of them are complex ions, which we calculated in salts of our own choice.", "The remaining notes are on the crystal's structure and ground state.", "The magnetic order is undecided, since the lowest states are too close to rank with confidence.", "The gap depends on the order: in r²SCAN and on the same k-points, another state, with a net moment of 1.0 μB per formula unit, has a gap that is 0.15 eV narrower.", "Without a U, the gap in r²SCAN of a compound with moments on an open d shell can be several times too narrow.", "We don't give the band gap with spin–orbit coupling, which is in doubt."]}, "run_times": {"this_property": ["r²SCAN single point with electric field gradients (36 atoms, 80 k-points, spin-polarised): 2.3 min on 16 vCPUs (Intel Xeon).", "r²SCAN single point (36 atoms, 80 k-points, spin-polarised): 2.7 min on 16 vCPUs (AMD EPYC).", "Together these used 81 vCPU-minutes."]}}